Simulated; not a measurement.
{"formula": "WMo3Te6Se2", "space_group": "P-6m2", "property": "Seebeck coefficient against doping and temperature", "of": {"carriers": "holes"}, "method": {"name": "Boltzmann equation at a constant relaxation time, on r²SCAN's bands with spin–orbit coupling and without rVV10", "program": "The DFT code and BoltzTraP2 26.3.1", "known_error": "In our tests on 18 doped crystals with gaps under 1 eV in r²SCAN, it missed 76 measured coefficients by 24 μV/K in the median, and nine in ten by under 100. Our checks add no k-points between the lines that a note describes, so a value can occasionally be off by several times what they show, above all where many bands cross near an edge, as in a supercell."}, "notes": ["The undoped values hang on the gap, and the coefficient above all on the assumption that electrons and holes have the same relaxation time. At 300 K they hold only for a perfect crystal, since a real one's defects can outnumber so few carriers.", "Each mass is that of one parabolic band with as many holes and the same conductivity or Seebeck coefficient. Those are of the holes alone, and count the undoped crystal's own among them.", "While one sign of carrier conducts, the coefficient depends on how the relaxation time changes with energy, and not on its length. The second set of values has scattering in proportion to the density of states, which in doped crystals missed measurements by more, nearly always falling short, and sometimes had the wrong sign.", "Doping only moves the Fermi level in the static crystal's bands, which is crude at 10²¹ per cm³. Phonon drag and polarons are left out, and whether the crystal can be so doped or so heated isn't calculated.", "The remaining notes are on the crystal's structure and ground state.", "Without spin–orbit coupling, a narrow gap in r²SCAN+rVV10 of a compound of Sb, Te, Hg or Tl can be too wide as well as too narrow."], "caution": "Some of these results are doubtful; see the notes after them.", "values": {"net_doping_per_cm3": [1e+18, 1e+19, 1e+20, 1e+21], "seebeck_coefficient_microvolt_per_K": {"300 K": [556, 359, 172, 43], "600 K": [-51, 386, 253, 107], "900 K": [-131, -17, 292, 161]}, "seebeck_coefficient_with_scattering_by_density_of_states_microvolt_per_K": {"300 K": [500, 306, 132, -21], "600 K": [-357, 161, 193, 20], "900 K": [-281, -273, 93, 65]}, "seebeck_coefficient_by_axis_microvolt_per_K": {"a": {"300 K": [557, 360, 172, 42], "600 K": [-54, 385, 253, 106], "900 K": [-132, -19, 290, 160]}, "c": {"300 K": [476, 282, 118, null], "600 K": [null, null, null, null], "900 K": [null, null, null, null]}}, "conductivity_over_relaxation_time_1e18_per_ohm_m_s": {"300 K": [0.024, 0.24, 2.3, 14], "600 K": [0.096, 0.21, 1.8, 13], "900 K": [0.67, 0.59, 1.5, 11]}, "conductivity_over_relaxation_time_by_axis_1e18_per_ohm_m_s": {"a": {"300 K": [0.036, 0.36, 3.4, 21], "600 K": [0.14, 0.31, 2.7, 19], "900 K": [1.0, 0.88, 2.2, 17]}, "c": {"300 K": [0.00076, 0.0071, 0.045, null], "600 K": [null, null, null, null], "900 K": [null, null, null, null]}}, "undoped_seebeck_coefficient_microvolt_per_K": {"300 K": -284, "600 K": -181, "900 K": -142}, "undoped_seebeck_coefficient_with_scattering_by_density_of_states_microvolt_per_K": {"300 K": -637, "600 K": -385, "900 K": -280}, "undoped_seebeck_coefficient_by_axis_microvolt_per_K": {"a": {"300 K": -288, "600 K": -183, "900 K": -142}, "c": {"300 K": 863, "600 K": null, "900 K": null}}, "undoped_conductivity_over_relaxation_time_1e18_per_ohm_m_s": {"300 K": 0.00073, "600 K": 0.11, "900 K": 0.68}, "undoped_conductivity_over_relaxation_time_by_axis_1e18_per_ohm_m_s": {"a": {"300 K": 0.0011, "600 K": 0.16, "900 K": 1.0}, "c": {"300 K": 7.2e-06, "600 K": null, "900 K": null}}, "undoped_carriers_of_each_sign_per_cm3": {"300 K": 9400000000000000.0, "600 K": 1.5e+18, "900 K": 1.1e+19}, "fermi_level_below_the_valence_band_top_eV": {"300 K": [-0.1, -0.04, 0.03, 0.19], "600 K": [-0.23, -0.15, -0.02, 0.16], "900 K": [-0.27, -0.24, -0.1, 0.12]}, "conductivity_mass_in_electron_masses": {"300 K": [1.2, 1.2, 1.2, 2.0], "600 K": [1.5, 1.5, 1.5, 2.2], "900 K": [1.9, 1.9, 2.0, 2.5]}, "seebeck_mass_in_electron_masses": {"300 K": [1.6, 1.6, 1.6, 1.5], "600 K": [1.6, 1.6, 1.6, 2.0], "900 K": [1.9, 1.9, 1.9, 2.3]}, "highest_power_factor_over_relaxation_time_1e10_W_per_m_K2_s": {"300 K": 6.8, "600 K": 15, "900 K": 29}, "doping_at_that_power_factor_per_cm3": {"300 K": 1e+20, "600 K": 1e+21, "900 K": 1e+21}, "seebeck_coefficient_at_that_power_factor_microvolt_per_K": {"300 K": 160, "600 K": 107, "900 K": 161}, "gap_of_these_bands_eV": 0.42}, "structure": {"cell": {"a": 3.474, "c": 27.917}, "sites": [["W", "1a", 0, 0, 0], ["Mo", "1b", 0, 0, 0.5], ["Mo", "2h", "1/3", "2/3", 0.2434], ["Te", "2g", 0, 0, 0.1783], ["Te", "2g", 0, 0, 0.3086], ["Te", "2h", "1/3", "2/3", 0.4348], ["Se", "2h", "1/3", "2/3", 0.0576]], "relaxed_in": "r²SCAN+rVV10", "starting_structure": "a calculated one from the Alexandria database"}, "ground_state": {"method": "r²SCAN+rVV10", "program": "dft", "energy_above_hull_meV_per_atom": 27, "magnetic_order": "none"}, "notes_on_the_results": {"notes": ["The undoped crystal's own electrons and holes change the coefficient by 10 μV/K or more up to 10¹⁹ per cm³ at 600 K and up to 10²⁰ at 900 K, and the second set's often at heavier doping and lower temperature too. Those values, of which some even have their sign reversed, hang on the gap, and on giving electrons and holes the same relaxation time. r²SCAN usually makes a gap too narrow.", "The bands have a gap of 0.42 eV, against a gap of 0.50 eV without spin–orbit coupling.", "The sums count the calculated bands' states within 1.2 eV of the band edges, with BoltzTraP2's limit on the Fermi function's argument (fd._FD_XMAX) set to 60. For the second set, our script finds the mean squared velocity at each energy in bins of 0.005 meV, on up to eight randomly shifted k-meshes.", "BoltzTraP2 interpolated the bands from 173 k-points that symmetry leaves distinct, and misses further points near the edges by about 3 meV. The crystal's lattice planes lie up to 27.9 Å apart, so each k-point near a band edge was put on a line of 16 across the zone, at right angles to those planes. As a check, the sums were repeated with lines of half as many, and with a Fourier series that is smoother from one line to the next, each time with other random shifts. That changes the given tables of Seebeck coefficients and conductivities by 5% or less, with a coefficient's size taken as at least 86 μV/K and at most 500. Any that it changes by over 5%, or doesn't give, is null, as is an axis's coefficient wherever its conductivity is. So is any mass or power factor that rests on one, or itself changes by over 10%, or whose best doping isn't settled.", "The values without an axis are for grains of all orientations side by side. It can conduct under 5% as well along c as it does at best, so the coefficient there is of little use, and a few carriers of the other sign can set it.", "The highest power factor is sought among the dopings of 10¹⁷ to 10²¹ per cm³ that give the coefficient the carriers' own sign, and leave the Fermi level within 0.5 eV of the gap. At 600 and 900 K it is still rising at one of those limits."]}, "run_times": {"this_property": ["r²SCAN single point, 2 runs (12 atoms): 7 s (49 k-points) and 15 s (242 k-points) on 4 vCPUs (AMD EPYC).", "r²SCAN single point with band energies (12 atoms, 162 k-points, bands at 61 k-points): 15 s on 16 vCPUs (AMD EPYC).", "r²SCAN single point with band energies (12 atoms, 162 k-points, bands at 4 k-points): 19 s on 4 vCPUs (AMD EPYC).", "r²SCAN+SOC single point with band energies, 2 runs (12 atoms, 162 k-points): 26 s (bands at 32 k-points) and 40 s (bands at 46 k-points) on 16 vCPUs (AMD EPYC).", "r²SCAN+SOC single point with band energies (12 atoms, 162 k-points, bands at 133 k-points): 4.0 min on 16 vCPUs (Intel Xeon).", "BoltzTraP2, band interpolation and Boltzmann transport, 3 runs (12 atoms, 32 bands): from 25 s (97 irreducible k-points) to 1.9 min (173 irreducible k-points) on 4 vCPUs (AMD EPYC), summing to 3.6 min.", "Together these used 1.7 vCPU-hours."]}}